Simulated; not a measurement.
{"formula": "Fe3Ni2", "space_group": "Immm", "property": "magnetic moments under pressure", "method": {"name": "r²SCAN, from cells of slightly less and more volume with the shape and atoms relaxed, at 0 K", "program": "dft", "known_error": "In our tests of r²SCAN on three strongly magnetic metals, the net moment's fall with pressure was within 12% of the measured one in two of them, but three times too small in YFe₂, and in 29 crystals whose d ln m/d ln V was 1 or more, another meta-GGA found no magnetic order in half, and typically differed by a factor of two in the rest."}, "notes": ["The remaining notes are on the crystal's structure and ground state.", "r²SCAN puts the magnetic metals Cr, Fe and Co too low in energy beside many of their compounds, so one that has been made can seem unstable, most of all where that element is among its competing phases.", "r²SCAN can give a metal moments that are too large, or that the real one lacks, and can choose the wrong order."], "caution": "The crystal's structure or ground state is in some doubt; see the notes after the results.", "structure": {"cell": {"a": 2.568, "b": 3.358, "c": 13.245}, "sites": [["Fe", "2a", 0, 0, 0], ["Fe", "4i", 0, 0, 0.1987], ["Ni", "4i", 0, 0, 0.4018]], "relaxed_in": "r²SCAN", "starting_structure": "a calculated one from the Alexandria database"}, "values": {"log_moment_slope_with_log_volume": 0.52, "hydrostatic_bulk_modulus_GPa": 184}, "measured": ["Measured on Fe0.60Ni0.40 (alloy, Fm-3m): bulk modulus 129 GPa (paramagnetic-state modulus)."], "ground_state": {"method": "r²SCAN", "program": "dft", "energy_above_hull_meV_per_atom": 37, "magnetic_order": "ferromagnetic"}, "notes_on_the_results": {"notes": ["With 2% less and more volume (steps of 0.02 in ln V), and the shape and atoms relaxed, in the same magnetic order, the pressure changes by +3.84 and −3.51 GPa, which is a bulk modulus of 184 GPa. Each 1% of volume changes a by 0.42%, b by 0.08% and c by 0.50%.", "The integral of the spin density's size, which is 2.28 μB per atom, changes by −1.04% when squeezed and by +1.05% when stretched, so d ln m/d ln V is 0.52. The net moment changes by −0.088 and +0.091 μB per formula unit.", "The remaining notes are on the crystal's structure and ground state.", "Another structure of this formula, one from the Materials Project in space group P4/mmm, lies 18 meV per atom below the crystal."]}, "run_times": {"this_property": ["r²SCAN relaxation in a fixed cell, 8 runs (5 atoms, 1,620 k-points, spin-polarised): from 17 s (1 step) to 35 s (3 steps) on 16 vCPUs (Intel Xeon), summing to 3.2 min."]}}